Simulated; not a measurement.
{"formula": "Ni2MnSn", "space_group": "Fm-3m", "property": "shifts of the vibrations at Γ with pressure", "method": {"name": "harmonic modes at Γ, from force constants by displacements in r²SCAN, in cells with 2% less and more volume, with the shape and atoms relaxed, in the same magnetic order", "program": "The DFT code, with our own scripts for the modes and their slopes", "known_error": "In our only test on a metal, Sb, the slope was nearly twice the measured one, while in 14 insulators without moments, half of 62 measured slopes, all under 10 cm⁻¹ per GPa, were met within 0.4."}, "notes": ["Those differ slightly, which adds to the error of any difference between the runs, and can by itself fail a check.", "A Grüneisen parameter is −d ln ν/d ln V, and a slope is that times the frequency over the bulk modulus, both at zero pressure and 0 K.", "In our tests, two codes' Grüneisen parameters differed by up to 0.15 for lines above 170 cm⁻¹, and mostly by up to 0.4 for those from 90 to 150, and none under 90 was compared. For a line near 90 cm⁻¹ that pressure softens fast, they were −5.9 and −4.4.", "In our tests on 20 non-magnetic metals in r²SCAN, 1.5 times the k-points along each axis changed the highest line's Grüneisen parameter by 3% or less in 18, and by 10 and 14% in the other two.", "The k-points can move a metal's low modes far: in our tests a denser mesh raised one by half in one metal, and made a large imaginary one real in another.", "The values leave out spin–orbit coupling.", "The remaining notes are on the crystal's structure and ground state.", "r²SCAN can give a metal moments that are too large, or that the real one lacks, and can choose the wrong order."], "caution": "Some of these results are doubtful; see the notes after them.", "structure": {"cell": {"a": 6.019}, "sites": [["Ni", "8c", 0.25, 0.25, 0.25], ["Mn", "4a", 0, 0, 0], ["Sn", "4b", 0.5, 0.5, 0.5]], "relaxed_in": "r²SCAN", "starting_structure": "a measured one from the Crystallography Open Database"}, "values": {"highest_mode_slope_cm-1_per_GPa": 3.1, "highest_mode_gruneisen_parameter": 2.15, "least_gruneisen_parameter_of_modes_from_50_cm-1": 1.94, "modes": [{"frequency_cm-1": 141, "symmetry": "T2g", "allowed_in": "Raman", "gruneisen_parameter": 3.2, "slope_cm-1_per_GPa": 2.9, "kinetic_energy_and_motion": "Ni 100%"}, {"frequency_cm-1": 194, "symmetry": "T1u", "allowed_in": "infrared", "gruneisen_parameter": 1.94, "slope_cm-1_per_GPa": 2.5, "kinetic_energy_and_motion": "Sn 49%, Mn 44%"}, {"frequency_cm-1": 220, "symmetry": "T1u", "allowed_in": "infrared", "gruneisen_parameter": 2.15, "slope_cm-1_per_GPa": 3.1, "kinetic_energy_and_motion": "Ni 53%, Mn 37%"}], "bulk_modulus_GPa": 152}, "ground_state": {"method": "r²SCAN", "program": "dft", "energy_above_hull_meV_per_atom": 11, "magnetic_order": "ferromagnetic"}, "notes_on_the_results": {"notes": ["If it's really a metal, free electrons largely hide the infrared lines.", "A separate calculation of its harmonic spectrum, by frozen waves, found no imaginary mode at its own wavevectors."]}, "run_times": {"this_property": ["r²SCAN relaxation in a fixed cell, 2 runs (4 atoms, 16×16×16 k-mesh, spin-polarised, 1 step): 6 to 9 s each on 16 vCPUs (AMD EPYC).", "r²SCAN relaxation in a fixed cell (4 atoms, 16×16×16 k-mesh, spin-polarised, 1 step): 18 s on 16 vCPUs (AMD EPYC).", "r²SCAN finite-difference Γ-point phonons with their ground state, 3 runs (4 atoms, 16×16×16 k-mesh, spin-polarised): 91 s to 2.2 min each on 16 vCPUs (AMD EPYC), summing to 5.3 min.", "Together these used 93 vCPU-minutes."]}}